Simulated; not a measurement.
{"formula": "Au2Sn", "space_group": "I4/mmm", "property": "Mössbauer parameters", "of": {"nucleus": "197Au"}, "method": {"name": "r²SCAN", "program": "dft", "known_error": "Those of linear gold(I) were 11 to 38% too small, and those of square-planar gold(III) up to 1.9 mm/s off, most of all where the measured one is near zero."}, "notes": ["Spin–orbit coupling is left out, which can move the gradients at and beside Au and Sn. In our tests it moved some heavy elements' by next to nothing, and Bi's in Bi₂Se₃ by over half."], "values": {"sites": {"Au": {"isomer_shift_mm_per_s": null, "quadrupole_splitting_mm_per_s": -1.74, "Vzz_1e21_V_per_m2": -16.4, "asymmetry": 0, "Vzz_axis": "along c (along its bonds to Au and Sn)"}}}, "structure": {"cell": {"a": 3.805, "c": 8.333}, "sites": [["Au", "4e", 0, 0, 0.3325], ["Sn", "2a", 0, 0, 0]], "relaxed_in": "r²SCAN", "starting_structure": "a calculated one from the Alexandria database"}, "ground_state": {"method": "r²SCAN", "program": "dft", "energy_above_hull_meV_per_atom": 46, "magnetic_order": "none"}, "notes_on_the_results": {"notes": ["The parameters are for atoms at rest. Velocities are for the γ ray of 77.3 keV. The splitting has the sign of eQVzz, for the ground level's tabulated quadrupole moment Q of +547 mb (Stone, IAEA, INDC(NDS)-0833, 2021).", "At Au the isomer shift comes out as +1.44 mm/s.", "By Löwdin's projections in the DFT code, Au's d orbitals hold 9.70 electrons, and dxy + dx²−y² − (dxz + dyz)/2 − dz² is +0.04, with z along the axis of Vzz. These counts move charge from anions to cations, so they compare only between sites with like neighbours, and to about 0.03 electron. A positive imbalance makes Vzz more positive, but uneven p orbitals, which aren't counted, often outweigh it.", "The isomer shift is against a source in Pt, from the density at the nucleus by a straight line that is fitted to the measured shifts of 12 sites. It misses those by nearly a fifth of their range, so the shift isn't given as a value.", "The remaining notes are on the crystal's structure and ground state.", "Another structure of this formula, one from Alexandria in space group Pnma, lies 26 meV per atom below the crystal."]}, "run_times": {"this_property": ["r²SCAN single point with electric field gradients (3 atoms, 16,200 k-points): 3.9 min on 4 vCPUs (Intel Xeon).", "r²SCAN single point with electric field gradients on a coarser k-mesh as a check (3 atoms, 6,912 k-points): 37 s on 4 vCPUs (Intel Xeon).", "r²SCAN single point (3 atoms, 3,888 k-points): 18 s on 4 vCPUs (AMD EPYC).", "Together these used 19 vCPU-minutes."]}}